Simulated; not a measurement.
{"formula": "Cu4CrSe4", "space_group": "I-42m", "property": "magnetic ground state among collinear orders", "method": {"name": "r²SCAN", "program": "dft", "known_error": "On metals of V to Ni other than oxides and halides in our tests, it told rightly whether a magnet has a net moment or is an antiferromagnet in 82 of 96, made strong magnets' net moments 14% too large on average, and gave moments to 13 of 22 that have no magnetic order. Its competing phases and elements may have used any of our builds. Put on one zero, their energies agreed within 0.13 meV per atom in nine of ten, but about one magnetic run in fifty ended in another state."}, "notes": ["The moments are spins alone, and a site's is that within a sphere whose radius is about 0.4 of its atom's shortest bond.", "A label such as Cu1 counts that element's sites, in the structure's order.", "The polarisation is averaged over about 0.1 eV.", "In our tests r²SCAN made most magnetic metals' net moments too large, a few by over half. A weak moment can be several times too large, and even a large one may not be real."], "caution": "Some of these results are doubtful; see the notes after them.", "values": {"magnetic_order": "ferromagnetic", "kind_of_order_is_decided_in_this_method": true, "net_moment_μB_per_formula_unit": 2.0, "magnetisation_T": 0.13, "site_moments_μB": {"Cu1": -0.13, "Cu2": -0.13, "Cr": 2.78, "Se": -0.1}, "spin_polarisation_at_fermi_level_percent": 98, "whole_band_gap_of_the_insulating_spin_eV": 1.82, "list_of_orders": [{"order": "parallel spins", "energy_meV_per_magnetic_atom": 0}, {"order": "spins opposed in 1/4 of the Cr–Cr pairs at 5.58 Å and 1/4 at 6.86 Å", "energy_meV_per_magnetic_atom": 41}, {"order": "spins opposed in half of the Cr–Cr pairs at 5.58 Å and half at 6.86 Å", "energy_meV_per_magnetic_atom": 94}, {"order": "spins opposed in all of the Cr–Cr pairs at 5.58 Å and half at 6.86 Å", "energy_meV_per_magnetic_atom": 95}]}, "structure": {"cell": {"a": 5.578, "c": 11.234}, "sites": [["Cu", "4c", 0, 0.5, 0], ["Cu", "4e", 0, 0, 0.2461], ["Cr", "2a", 0, 0, 0], ["Se", "8i", 0.2502, 0.2502, 0.1252]], "relaxed_in": "r²SCAN", "starting_structure": "a calculated one from the Alexandria database"}, "ground_state": {"method": "r²SCAN", "program": "dft", "energy_above_hull_meV_per_atom": 89}, "notes_on_the_results": {"notes": ["By their coarse meshes of k-points, the list's energies can be several meV off.", "This is the lowest state found from eight collinear starts. The list's distances and energies, per Cr, are from rougher runs with fewer k-points, on the structure relaxed from parallel spins. With the two compared states relaxed and with the full k-points, the best other state of short period (spins opposed in half of the pairs at 5.58 Å and half at 6.86 Å) lies 85 meV per Cr higher. An order that turns over less often, as with two layers up and two down, or unevenly, as with one spin in four, lies closer to parallel spins, at +38 meV per Cr with the full k-points, but isn't counted as the best other state. The list leaves out further states, from +105 up.", "It is a half-metal, with its gap in the minority spin."]}}